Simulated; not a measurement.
{"formula": "Sr2AuZn4Sn3", "space_group": "P-4m2", "property": "Bader charges", "method": {"name": "r²SCAN, with Bader's analysis of the density", "program": "our DFT code", "known_error": "In our tests on over 100 crystals, our DFT code's and VASP's mean charges of an element differed by 0.01 e in the median, and by about 0.3 e at most, in perchlorates, where our DFT code's match a calculation with all the electrons."}, "notes": ["Sites are numbered by element in the order of the structure's list, and are given only where an element's atoms differ by 0.05 e or more.", "A Bader charge is not an oxidation state: in a salt it's usually smaller, and in an alloy it also counts how the atoms share the space.", "Our own script averages the atoms' charges, and gives any maximum of the density on a bond between two like atoms of a non-metal or metalloid to those atoms.", "Electrons between the atoms, as in an electride, count as an atom's unless the density has a maximum there.", "The values leave out spin–orbit coupling.", "The remaining notes are on the crystal's structure and ground state.", "r²SCAN puts grey tin, the reference for Sn, about 0.1 eV per atom too far below white tin, the metal (against the real difference in Mehl et al., arXiv:2010.07168). So a metal's formation energy can be about 0.1 eV too high for each Sn atom, as our fit to measured intermetallics also finds, with a wide scatter. That changes its energy above the hull only where elemental Sn is a competing phase."], "values": {"mean_charges_e": {"Sr": 1.4, "Au": -0.98, "Zn": -0.03, "Sn": -0.56}, "charges_of_unlike_sites_e": {"Sn1": -0.19, "Sn2": -0.75}, "mean_basin_volumes_Å3": {"Sr": 20.0, "Au": 27.8, "Zn": 18.5, "Sn": 29.8}}, "structure": {"cell": {"a": 4.506, "c": 11.372}, "sites": [["Sr", "2g", 0, 0.5, 0.2457], ["Au", "1a", 0, 0, 0], ["Zn", "1c", 0.5, 0.5, 0.5], ["Zn", "1d", 0, 0, 0.5], ["Zn", "2g", 0, 0.5, 0.8693], ["Sn", "1b", 0.5, 0.5, 0], ["Sn", "2g", 0, 0.5, 0.6363]], "relaxed_in": "r²SCAN", "starting_structure": "a calculated one from the Alexandria database"}, "ground_state": {"method": "r²SCAN", "program": "our DFT code", "energy_above_hull_meV_per_atom": 25, "magnetic_order": "none"}, "run_times": {"this_property": ["Our DFT code, r²SCAN single point with Bader charges (10 atoms, 384 k-points): 41 s on 4 vCPUs (AMD EPYC)."]}}